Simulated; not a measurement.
{"formula": "Pr6Si4S17", "space_group": "P-1", "property": "effective masses", "method": {"name": "r²SCAN without spin–orbit coupling or phonons, as the bare bands' conductivity masses, averaged over each edge's carriers at 300 K", "program": "Our DFT code and BoltzTraP2 26.3.1"}, "notes": ["A carrier's mass is the harmonic mean over directions.", "The distance to the next band is the least at one k-point, among the states within 0.1 eV of the edge.", "A density-of-states mass gives the effective density of states at 300 K, and can lie under the conductivity mass where a band isn't parabolic.", "Real 4f levels, which are left out, can lie within the gap, and then take the place of a band edge.", "Coordinates of k are in the reciprocal axes of the conventional cell.", "The remaining notes are on the crystal's structure and ground state.", "Pr is calculated as trivalent, with its 4f electrons held in the core, so their moment and levels are left out. Its PAW file is pslibrary's, regenerated with an added f projector that was set by agreement with VASP.", "The gap in r²SCAN is usually too narrow, but the 4f levels that are left out, above all Pr's and Tb's, can really lie inside a wide gap, and make the real one narrower still."], "caution": "Some of these results are doubtful; see the notes after them.", "values": {"electron_mass_mₑ": 4.7, "electron_masses_by_direction_mₑ": {"at 13° from the normal to the ab plane": 3.0, "at 17° from [1−10]": 4.8, "at 11° from [110]": 10}, "electron_density_of_states_mass_mₑ": 5.7, "effective_density_of_conduction_states_at_300_K_per_cm3": 3.4e+20, "conduction_bottom_at": "near k = (0.17, −0.24, 0.02)", "distance_to_the_next_conduction_band_eV": 0.0, "hole_mass_mₑ": 9.0, "hole_masses_by_direction_mₑ": {"at 8° from a": 5.3, "at 9° from the normal to the ab plane": 12, "at 5° from b": 17}, "hole_density_of_states_mass_mₑ": 7.8, "effective_density_of_valence_states_at_300_K_per_cm3": 5.5e+20, "valence_top_at": "near k = (−0.09, 0.31, 0.55)", "distance_to_the_next_valence_band_eV": 0.0}, "structure": {"cell": {"a": 9.025, "b": 10.056, "c": 14.354, "alpha": 81.99, "beta": 86.97, "gamma": 89.36}, "sites": [["Pr", "2i", 0.0195, 0.2683, 0.4605], ["Pr", "2i", 0.0843, 0.58, 0.1661], ["Pr", "2i", 0.106, 0.8851, 0.8168], ["Pr", "2i", 0.3326, 0.9115, 0.3425], ["Pr", "2i", 0.3696, 0.5655, 0.6753], ["Pr", "2i", 0.4475, 0.2386, 0.0014], ["Si", "2i", 0.2311, 0.9379, 0.0989], ["Si", "2i", 0.2492, 0.9998, 0.584], ["Si", "2i", 0.251, 0.5601, 0.9232], ["Si", "2i", 0.2753, 0.5578, 0.3944], ["S", "2i", 0.0107, 0.8729, 0.1144], ["S", "2i", 0.016, 0.9942, 0.6225], ["S", "2i", 0.0427, 0.6478, 0.9523], ["S", "2i", 0.0679, 0.6439, 0.7215], ["S", "2i", 0.1086, 0.7, 0.3455], ["S", "2i", 0.1852, 0.4808, 0.5315], ["S", "2i", 0.2476, 0.1127, 0.1672], ["S", "2i", 0.257, 0.3862, 0.8521], ["S", "2i", 0.2964, 0.8088, 0.5416], ["S", "2i", 0.3017, 0.4122, 0.3032], ["S", "2i", 0.3075, 0.1328, 0.4621], ["S", "2i", 0.3204, 0.9815, 0.9574], ["S", "2i", 0.3402, 0.5013, 0.0564], ["S", "2i", 0.3543, 0.0301, 0.7061], ["S", "2i", 0.3671, 0.7835, 0.1662], ["S", "2i", 0.3826, 0.7114, 0.8395], ["S", "2i", 0.4816, 0.6529, 0.3977]], "relaxed_in": "r²SCAN", "starting_structure": "a calculated one from the Materials Project"}, "ground_state": {"method": "r²SCAN", "program": "our DFT code", "energy_above_hull_meV_per_atom": 6, "magnetic_order_without_4f_moments": "none"}, "notes_on_the_results": {"on_the_method": {"known_error": "We have no test on bands as narrow as its electrons' and holes', whose masses depend strongly on the functional, and whose real carriers often hop as small polarons."}}, "run_times": {"this_property": ["Our DFT code, r²SCAN single point with band energies, 6 runs (54 atoms, 8 k-points): from 13 s (bands at 2 k-points) to 3.2 min (bands at 263 k-points) on 16 vCPUs (AMD EPYC), summing to 12 min.", "BoltzTraP2, band interpolation and Boltzmann transport (54 atoms, 20 bands, 459 irreducible k-points): 6 s on 4 vCPUs (AMD EPYC).", "Together these used 3.1 vCPU-hours."]}}